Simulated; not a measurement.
{"formula": "Hf2Zn3Al", "space_group": "P6_3/mmc", "property": "plasma frequency and Fermi velocity", "method": {"name": "r²SCAN", "program": "The DFT code and BoltzTraP2 26.3.1", "known_error": "In our tests on 28 metals, its plasma frequencies missed the measured ones by 13% in the median and were mostly too high, most of all in the magnets Fe and FeSn, at 1.7 and 2.6 times the measured."}, "notes": ["BoltzTraP2 interpolated the bands from 1440 irreducible k-points. The sums over the Fermi surface are at 300 K, without spin–orbit coupling. The plasma frequency is Drude's, unscreened. All electrons are taken to have one mean free path λ, which isn't calculated. Correlations that make electrons heavier are left out.", "These are the figures of the magnetic order that is given, and can change much with that order.", "The remaining notes are on the crystal's structure and ground state.", "r²SCAN can give a metal moments that are too large, or that the real one lacks, and can choose the wrong order."], "caution": "The crystal's structure or ground state is in some doubt; see the notes after the results.", "values": {"plasma_frequency_eV": 3.91, "rms_fermi_velocity_1e5_m_per_s": 4.4, "resistivity_times_mean_free_path_1e-16_ohm_m2": 15.0, "lowest_plasma_frequency_eV": 3.91, "highest_plasma_frequency_eV": 3.92, "resistivity_times_mean_free_path_along_best_axis_1e-16_ohm_m2": 14.6, "resistivity_times_mean_free_path_along_worst_axis_1e-16_ohm_m2": 15.2, "spin_polarisation_of_current_percent": -26}, "structure": {"cell": {"a": 5.202, "c": 8.351}, "sites": [["Hf", "4f", "1/3", "2/3", 0.0654], ["Zn", "6h", 0.8267, 0.6534, 0.25], ["Al", "2a", 0, 0, 0]], "relaxed_in": "r²SCAN", "starting_structure": "a calculated one from the Open Quantum Materials Database"}, "ground_state": {"method": "r²SCAN", "program": "dft", "energy_above_hull_meV_per_atom": 1, "magnetic_order": "ferromagnetic", "kind_of_order_is_decided_in_this_method": false}, "notes_on_the_results": {"notes": ["The plasma frequency is 3.92 eV in the ab plane and 3.91 along c, with a root mean square of 3.91.", "The resistivity times λ is 15.2 × 10⁻¹⁶ Ω m² in the ab plane and 14.6 along c, with a harmonic mean of 15.0.", "The mean plasma frequency is 2.38 eV for the majority spin and 3.11 eV for the minority spin, which add in squares. In these sums the two spins have 0.21 and 0.28 states per eV and atom, with root-mean-square velocities of 4.11 and 4.61 × 10⁵ m/s. With one relaxation time, the current's spin polarisation is 26%, in favour of the minority spin.", "The remaining notes are on the crystal's structure and ground state.", "The magnetic order is undecided, since the lowest states are too close to rank with confidence."]}, "run_times": {"this_property": ["r²SCAN single point with band energies, 10 runs (12 atoms, 864 k-points, spin-polarised): from 21 s (bands at 105 k-points) to 2.2 min (bands at 320 k-points) on 16 vCPUs, summing to 9.2 min.", "BoltzTraP2, band interpolation and Boltzmann transport, 5 runs (12 atoms): from 4 s (14 bands, 105 irreducible k-points) to 35 s (16 bands, 1,440 irreducible k-points) on 4 vCPUs (AMD EPYC), summing to 74 s.", "Together these used 2.5 vCPU-hours."]}}